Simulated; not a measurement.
{"material": "amorphous SiO₂/largely crystalline HfO₂ with an oxide layer of 75% Ho and 25% Nb", "family": "dipole layers between amorphous silica and largely crystalline hafnia", "design": {"dopant": "Nb", "codopant": "Ho", "share": 75}, "added_cations_1e14_per_cm2": {"Ho": 5.44, "Nb": 1.81}, "method": "Learned potentials made this structure. NEP89 quenched the two films, and PET-MAD relaxed them, and then, with every mass set to 25 u, melted the middle of the stack at 5000 K, held it at 3200 K for 4.5 ps, cooled it to 1400 K in 9 ps and then to 100 K, and relaxed it. r²SCAN in our DFT code at 500 eV (PAW, Γ point, dipole correction) then relaxed it for up to 12 steps, towards 0.12 eV/Å. Atoms tagged 0 stayed where the potentials put them, and those tagged 2 moved as one body. The undoped stacks' and crystalline oxides' values were calculated beforehand in our DFT code, with the same PAW files. A threshold shift is the vacuum step of a blank, which is the same stack with a layer of HfO₂, less this stack's. The learned potential is poor for open 4f shells, so it melted Y in place of Ho, and only the DFT relaxation tells the two apart. There Ho is trivalent, with its 4f electrons held in the core, so their levels are left out of the gap.", "check_against_measurements": "This method missed its check: for six elements, differences between mean shifts were 0.32 V off, where 0.25 was allowed and predicting no change gives 0.44. That supports a large change's direction, and not its size. The other quantities are unchecked. No measured shift was compared for Ho. No measured shift was compared for Nb.", "limits": "There is no silicon channel, gate metal or fixed charge, and the layer was put at the interface by hand. The potentials have no explicit long-range electrostatics. PET-MAD's energies favour large dipoles more than r²SCAN's do, so it probably exaggerates differences between layers. The slab's free faces can set its gap. The melt's height is fixed by an assumed volume for each oxide, which the added thickness mostly repeats.", "note": "This is one small glass. Its step scatters from glass to glass by 0.6 to 1.2 V, depending on the layer, so only the mean of many is a prediction. A state's shares are as our DFT code divides it among the atoms, and another division would give other shares.", "caution": "Some of these results are doubtful; see the notes after them.", "zero_of_the_shifts": "The blank only adds HfO₂ to HfO₂, which should shift nothing, yet its vacuum step lies 0.26 ± 0.05 V from that of the stack with no layer, for an unknown cause. So the zero of these shifts is unsure by about that much, and those from the blank were mostly more negative than the measured ones.", "threshold_shift_of_all_cells_V": {"mean": -0.393, "standard_error": 0.077, "cells": 127, "mean_from_the_stack_with_no_layer": -0.137}, "r2SCAN": {"vacuum_step_hafnia_less_silica_eV": -2.323, "slab_gap_eV": 2.573, "highest_filled_state_shares": {"O": 0.95, "Si": 0.03, "Hf": 0.0, "Ho": 0.01, "Nb": 0.0}, "lowest_empty_state_shares": {"O": 0.31, "Si": 0.0, "Hf": 0.06, "Ho": 0.01, "Nb": 0.63}, "threshold_shift_V": 0.958, "largest_force_left_eV_per_angstrom": 0.108, "dopants": {"Ho": {"effective_coordination_number": 5.62, "oxygen_bond_angstrom": 2.277, "share_of_its_oxygens_on_Si": 0.48, "share_of_its_oxygens_on_Hf": 0.52}, "Nb": {"effective_coordination_number": 5.48, "oxygen_bond_angstrom": 1.975, "share_of_its_oxygens_on_Si": 0.25, "share_of_its_oxygens_on_Hf": 0.75}}, "Si_O_Si_bridges": 40, "oxygens_on_one_Si": 16, "O_O_bonds": 0}, "structure_from_the_learned_potentials": {"cell_angstrom": [10.5, 10.5, 29.0], "elements": "O O O O O Si Si O Si Si Si Si O O O O O O Si O O O Si O Si Si O Si Si O O O O O O Si O O O O Si O O O O Si Si Si O O O Si Si Si O O O O O O O Si O O O Si O O Si Si O O Hf O O O Hf Hf O O O O Hf O O Hf O O Hf O Hf O O O Hf O O O O O Hf Hf O O O O O O O Hf O O O O O O O Hf Hf Hf Hf O O O O O Hf O O Hf Hf O O Hf Hf O O Hf Hf O Hf Hf O O O O Ho O O O O Ho O O Ho O O Ho O Nb Ho O Ho O O Nb", "tags": "0001110111010010110000111011001110100011000101001010110000100111100011111221121121211121112222111222211222222112111211222111222222121121121112211111111111111111111111", "positions_angstrom": [[0.65, 7.372, 8.464], [7.923, 1.244, 8.693], [8.606, 9.774, 5.68], [10.126, 7.097, 13.454], [8.979, 7.833, 9.98], [8.31, 6.372, 9.676], [7.054, 9.508, 6.123], [7.175, 5.939, 10.824], [8.487, 2.714, 9.043], [6.393, 4.494, 10.64], [3.577, 5.791, 7.055], [7.288, 9.959, 13.467], [9.646, 9.429, 7.988], [1.666, 3.479, 5.128], [7.739, 8.405, 13.362], [0.365, 2.667, 7.226], [8.658, 0.395, 13.322], [3.529, 6.291, 10.745], [6.63, 6.561, 6.858], [2.725, 1.775, 6.75], [2.504, 6.864, 6.456], [7.392, 6.573, 8.303], [2.857, 2.25, 11.51], [1.446, 1.527, 11.154], [1.903, 0.765, 16.647], [6.426, 0.661, 8.43], [5.611, 0.245, 9.782], [9.205, 1.858, 13.831], [10.016, 9.482, 6.42], [9.395, 3.806, 5.355], [9.923, 2.115, 9.692], [9.45, 5.31, 10.091], [6.212, 10.39, 12.347], [0.58, 0.2, 6.236], [0.339, 1.944, 13.787], [1.262, 1.297, 7.239], [8.175, 3.65, 7.668], [7.003, 2.709, 5.429], [7.494, 3.369, 10.178], [5.209, 4.622, 9.532], [0.353, 3.848, 6.079], [1.536, 0.612, 8.668], [5.041, 6.431, 7.147], [3.946, 1.022, 11.544], [3.737, 4.37, 6.309], [3.604, 7.402, 11.941], [5.783, 1.675, 5.738], [3.136, 2.977, 5.744], [8.591, 3.211, 13.162], [4.432, 2.27, 5.011], [4.445, 8.757, 11.402], [7.929, 3.869, 6.082], [3.637, 4.955, 9.849], [0.543, 0.892, 9.966], [6.676, 9.743, 7.696], [6.801, 7.912, 5.953], [5.627, 1.62, 7.373], [6.175, 0.134, 5.296], [2.194, 7.906, 12.503], [0.434, 5.36, 6.696], [0.163, 8.031, 6.003], [10.204, 8.574, 9.228], [0.13, 9.813, 10.258], [8.7, 1.945, 15.374], [5.721, 4.198, 12.063], [0.928, 6.899, 6.909], [2.892, 5.455, 8.486], [7.207, 5.324, 5.971], [5.013, 10.308, 11.243], [8.728, 7.4, 14.259], [3.064, 3.543, 10.484], [3.045, 10.129, 16.615], [4.474, 4.295, 13.607], [1.553, 0.179, 21.976], [10.297, 8.284, 23.986], [6.682, 6.657, 20.306], [6.795, 7.895, 18.715], [3.3, 1.596, 22.46], [2.886, 4.556, 15.067], [5.019, 3.939, 18.262], [6.802, 0.226, 23.931], [1.749, 1.517, 18.213], [10.298, 6.844, 22.463], [6.827, 9.309, 20.155], [3.348, 4.036, 20.334], [8.678, 5.09, 19.765], [5.049, 7.959, 22.172], [4.909, 1.384, 18.4], [1.511, 0.029, 19.888], [3.246, 9.425, 19.839], [5.05, 9.432, 23.561], [8.561, 5.43, 21.977], [3.3, 0.227, 23.932], [8.546, 7.956, 22.175], [3.395, 2.76, 18.836], [8.591, 9.12, 18.274], [4.019, 6.361, 13.196], [6.796, 8.285, 23.989], [5.049, 2.71, 22.169], [6.801, 5.475, 23.932], [5.05, 4.182, 23.56], [10.13, 2.601, 18.023], [5.329, 9.176, 18.146], [10.302, 5.476, 23.936], [3.3, 5.477, 23.934], [3.3, 8.286, 23.987], [8.561, 0.179, 21.977], [1.552, 5.429, 21.977], [10.302, 0.224, 23.934], [1.723, 5.369, 19.769], [5.448, 2.65, 14.269], [8.55, 2.708, 22.174], [3.206, 1.36, 20.359], [0.406, 3.4, 16.31], [10.29, 1.302, 20.142], [1.549, 7.957, 22.176], [1.04, 9.289, 18.292], [4.013, 5.346, 16.676], [3.298, 6.847, 22.461], [6.797, 6.846, 22.463], [1.55, 9.432, 23.562], [5.135, 6.541, 18.139], [6.848, 1.343, 20.238], [2.53, 4.472, 17.988], [5.054, 0.183, 21.976], [10.302, 3.035, 23.984], [8.55, 9.431, 23.562], [6.798, 3.036, 23.985], [1.553, 2.707, 22.172], [1.552, 4.181, 23.561], [8.539, 0.022, 19.88], [3.302, 3.035, 23.986], [10.327, 6.508, 20.355], [5.05, 5.325, 19.878], [6.799, 1.598, 22.461], [0.044, 4.035, 19.465], [8.53, 1.244, 18.185], [8.553, 4.181, 23.561], [5.023, 10.407, 19.818], [8.472, 3.803, 18.078], [6.757, 2.636, 18.555], [10.301, 1.594, 22.46], [5.051, 5.432, 21.975], [10.209, 9.177, 20.327], [3.337, 6.579, 20.257], [0.71, 4.692, 13.665], [9.377, 5.18, 12.385], [8.613, 6.665, 18.5], [3.054, 6.981, 16.148], [0.331, 0.571, 16.4], [2.884, 2.982, 12.99], [3.166, 8.301, 17.895], [2.675, 1.925, 15.756], [6.716, 10.272, 14.984], [1.803, 6.68, 14.173], [8.112, 5.855, 14.248], [6.484, 2.395, 16.63], [7.29, 3.76, 15.054], [9.003, 8.209, 15.64], [10.247, 7.907, 18.887], [8.764, 10.312, 16.235], [1.245, 6.825, 18.36], [5.043, 1.116, 15.711], [6.86, 4.152, 20.006], [5.432, 5.026, 15.342], [1.379, 3.268, 14.7]]}, "structure_after_r2SCAN": {"cell_angstrom": [10.5, 10.5, 29.0], "elements": "O O O O O Si Si O Si Si Si Si O O O O O O Si O O O Si O Si Si O Si Si O O O O O O Si O O O O Si O O O O Si Si Si O O O Si Si Si O O O O O O O Si O O O Si O O Si Si O O Hf O O O Hf Hf O O O O Hf O O Hf O O Hf O Hf O O O Hf O O O O O Hf Hf O O O O O O O Hf O O O O O O O Hf Hf Hf Hf O O O O O Hf O O Hf Hf O O Hf Hf O O Hf Hf O Hf Hf O O O O Ho O O O O Ho O O Ho O O Ho O Nb Ho O Ho O O Nb", "tags": "0001110111010010110000111011001110100011000101001010110000100111100011111221121121211121112222111222211222222112111211222111222222121121121112211111111111111111111111", "positions_angstrom": [[0.65, 7.372, 8.464], [7.923, 1.244, 8.693], [8.606, 9.774, 5.68], [10.07, 7.309, 13.341], [8.99, 7.854, 9.983], [8.344, 6.4, 9.62], [7.054, 9.508, 6.123], [7.242, 5.964, 10.802], [8.487, 2.715, 9.027], [6.44, 4.532, 10.594], [3.577, 5.791, 7.055], [7.222, 10.143, 13.402], [9.646, 9.429, 7.988], [1.666, 3.479, 5.128], [7.683, 8.598, 13.313], [0.365, 2.667, 7.226], [8.584, 0.596, 13.248], [3.716, 6.36, 10.627], [6.63, 6.561, 6.858], [2.725, 1.775, 6.75], [2.504, 6.864, 6.456], [7.392, 6.573, 8.303], [2.816, 2.327, 11.438], [1.426, 1.584, 11.108], [1.806, 1.065, 16.39], [6.426, 0.661, 8.43], [5.577, 0.308, 9.754], [9.112, 2.105, 13.657], [10.016, 9.482, 6.42], [9.395, 3.806, 5.355], [9.919, 2.12, 9.67], [9.49, 5.345, 10.012], [6.138, 10.552, 12.307], [0.58, 0.2, 6.236], [0.238, 2.174, 13.58], [1.262, 1.297, 7.239], [8.175, 3.65, 7.668], [7.003, 2.709, 5.429], [7.515, 3.383, 10.172], [5.274, 4.614, 9.464], [0.353, 3.848, 6.079], [1.536, 0.612, 8.668], [5.041, 6.431, 7.147], [3.91, 1.125, 11.503], [3.737, 4.37, 6.309], [3.578, 7.505, 11.771], [5.783, 1.675, 5.738], [3.136, 2.977, 5.744], [8.505, 3.444, 12.969], [4.432, 2.27, 5.011], [4.412, 8.88, 11.341], [7.929, 3.869, 6.082], [3.716, 4.986, 9.793], [0.527, 0.903, 9.943], [6.676, 9.743, 7.696], [6.801, 7.912, 5.953], [5.627, 1.62, 7.373], [6.175, 0.134, 5.296], [2.085, 7.934, 12.149], [0.434, 5.36, 6.696], [0.163, 8.031, 6.003], [10.222, 8.588, 9.228], [0.134, 9.829, 10.26], [8.618, 2.242, 15.197], [5.726, 4.339, 12.015], [0.928, 6.899, 6.909], [2.892, 5.455, 8.486], [7.207, 5.324, 5.971], [4.964, 10.415, 11.196], [8.701, 7.602, 14.185], [3.095, 3.611, 10.445], [2.958, 10.443, 16.383], [4.364, 4.464, 13.442], [1.409, 0.52, 21.646], [10.154, 8.625, 23.656], [6.533, 7.006, 19.985], [6.651, 8.232, 18.394], [3.156, 1.936, 22.129], [2.762, 4.842, 14.85], [4.887, 4.259, 17.964], [6.658, 0.567, 23.6], [1.604, 1.825, 17.934], [10.154, 7.185, 22.132], [6.679, 9.639, 19.838], [3.207, 4.363, 20.022], [8.545, 5.43, 19.438], [4.905, 8.3, 21.842], [4.766, 1.704, 18.076], [1.372, 0.348, 19.569], [3.106, 9.75, 19.534], [4.906, 9.773, 23.231], [8.417, 5.771, 21.646], [3.156, 0.567, 23.602], [8.403, 8.297, 21.844], [3.254, 3.09, 18.516], [8.443, 9.452, 17.981], [3.935, 6.553, 13.086], [6.652, 8.626, 23.659], [4.905, 3.051, 21.839], [6.657, 5.816, 23.601], [4.906, 4.522, 23.229], [9.986, 2.932, 17.712], [5.176, 9.51, 17.835], [10.159, 5.816, 23.606], [3.156, 5.818, 23.604], [3.157, 8.627, 23.656], [8.417, 0.52, 21.646], [1.408, 5.77, 21.647], [10.158, 0.565, 23.604], [1.58, 5.697, 19.44], [5.319, 2.824, 14.106], [8.406, 3.048, 21.844], [3.077, 1.691, 20.038], [0.3, 3.711, 16.039], [10.153, 1.627, 19.847], [1.405, 8.298, 21.845], [0.921, 9.608, 17.975], [3.896, 5.662, 16.39], [3.154, 7.187, 22.131], [6.653, 7.187, 22.132], [1.406, 9.772, 23.231], [4.995, 6.878, 17.835], [6.702, 1.671, 19.928], [2.401, 4.818, 17.693], [4.911, 0.524, 21.646], [10.158, 3.375, 23.653], [8.406, 9.771, 23.231], [6.654, 3.377, 23.655], [1.409, 3.048, 21.842], [1.408, 4.521, 23.231], [8.402, 0.344, 19.568], [3.158, 3.376, 23.656], [10.187, 6.85, 20.022], [4.911, 5.66, 19.559], [6.655, 1.938, 22.13], [-0.09, 4.374, 19.154], [8.418, 1.554, 17.891], [8.409, 4.522, 23.23], [4.877, 10.734, 19.494], [8.338, 4.131, 17.782], [6.632, 2.973, 18.272], [10.157, 1.935, 22.129], [4.907, 5.772, 21.645], [10.073, 9.491, 19.994], [3.189, 6.922, 19.921], [0.695, 4.917, 13.361], [9.335, 5.409, 12.257], [8.462, 6.985, 18.179], [2.958, 7.307, 15.853], [0.256, 0.854, 16.081], [2.787, 3.094, 12.897], [3.037, 8.605, 17.6], [2.602, 2.25, 15.565], [6.661, 10.498, 14.911], [1.72, 6.896, 13.934], [8.084, 6.062, 14.183], [6.394, 2.691, 16.378], [7.177, 3.998, 14.789], [9.004, 8.448, 15.54], [10.11, 8.228, 18.538], [8.715, 10.598, 16.012], [1.095, 7.144, 18.023], [4.962, 1.346, 15.579], [6.723, 4.505, 19.7], [5.336, 5.24, 15.114], [1.298, 3.502, 14.449]]}, "notes_on_the_results": {"known_limit": "Where our DFT code holds a lanthanide's 4f shell in the core, it uses pslibrary's PAW files with an added f projector. That projector was set by agreement with VASP, so a repeat in VASP isn't wholly independent. "}, "run_times": ["melt and quench of 2 cells with the learned potential PET-MAD, 64 runs (166 atoms): 2,017 to 4,886 s each on 4 vCPUs (AMD EPYC, Intel Xeon).", "r²SCAN relaxation in our DFT code, 128 runs (166 atoms): 128 to 1,450 s each on 16 vCPUs (AMD EPYC, Intel Xeon).", "HSE06 single point in our DFT code, 4 runs (166 atoms): 413 to 630 s each on 16 vCPUs (AMD EPYC)."]}